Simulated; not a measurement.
{"material": "amorphous SiO₂/largely crystalline HfO₂ with an oxide layer of 50% Dy and 50% Li", "family": "dipole layers between amorphous silica and largely crystalline hafnia", "design": {"dopant": "Li", "codopant": "Dy", "share": 50}, "added_cations_1e14_per_cm2": {"Dy": 3.63, "Li": 3.63}, "method": "Learned potentials made this structure. NEP89 quenched the two films, and PET-MAD relaxed them, and then, with every mass set to 25 u, melted the middle of the stack at 5000 K, held it at 3200 K for 4.5 ps, cooled it to 1400 K in 9 ps and then to 100 K, and relaxed it. r²SCAN in our DFT code at 500 eV (PAW, Γ point, dipole correction) then relaxed it for up to 12 steps, towards 0.12 eV/Å. Atoms tagged 0 stayed where the potentials put them, and those tagged 2 moved as one body. The undoped stacks' and crystalline oxides' values were calculated beforehand in our DFT code, with the same PAW files. A threshold shift is the vacuum step of a blank, which is the same stack with a layer of HfO₂, less this stack's. The learned potential is poor for open 4f shells, so it melted Y in place of Dy, and only the DFT relaxation tells the two apart. There Dy is trivalent, with its 4f electrons held in the core, so their levels are left out of the gap.", "check_against_measurements": "This method missed its check: for six elements, differences between mean shifts were 0.32 V off, where 0.25 was allowed and predicting no change gives 0.44. That supports a large change's direction, and not its size. The other quantities are unchecked. Measured with Dy alone, in other stacks: about −0.25 V from a 1 nm cap, of which an unknown share reached the interface (Van Elshocht et al., Journal of Vacuum Science and Technology B 27, 209, 2009). No measured shift was compared for Li.", "limits": "There is no silicon channel, gate metal or fixed charge, and the layer was put at the interface by hand. The potentials have no explicit long-range electrostatics. PET-MAD's energies favour large dipoles more than r²SCAN's do, so it probably exaggerates differences between layers. The slab's free faces can set its gap. The melt's height is fixed by an assumed volume for each oxide, which the added thickness mostly repeats.", "note": "This is one small glass. Its step scatters from glass to glass by 0.6 to 1.2 V, depending on the layer, so only the mean of many is a prediction. A state's shares are as our DFT code divides it among the atoms, and another division would give other shares.", "caution": "Some of these results are doubtful; see the notes after them.", "zero_of_the_shifts": "The blank only adds HfO₂ to HfO₂, which should shift nothing, yet its vacuum step lies 0.26 ± 0.05 V from that of the stack with no layer, for an unknown cause. So the zero of these shifts is unsure by about that much, and those from the blank were mostly more negative than the measured ones.", "threshold_shift_of_all_cells_V": {"mean": -0.614, "standard_error": 0.071, "cells": 128, "mean_from_the_stack_with_no_layer": -0.349}, "r2SCAN": {"vacuum_step_hafnia_less_silica_eV": -0.377, "slab_gap_eV": 4.047, "highest_filled_state_shares": {"O": 0.95, "Si": 0.0, "Hf": 0.05, "Li": 0.0, "Dy": 0.0}, "lowest_empty_state_shares": {"O": 0.41, "Si": 0.0, "Hf": 0.55, "Li": 0.0, "Dy": 0.03}, "threshold_shift_V": -1.547, "largest_force_left_eV_per_angstrom": 0.619, "dopants": {"Dy": {"effective_coordination_number": 5.23, "oxygen_bond_angstrom": 2.271, "share_of_its_oxygens_on_Si": 0.45, "share_of_its_oxygens_on_Hf": 0.65}, "Li": {"effective_coordination_number": 3.26, "oxygen_bond_angstrom": 1.97, "share_of_its_oxygens_on_Si": 0.6, "share_of_its_oxygens_on_Hf": 0.47}}, "Si_O_Si_bridges": 42, "oxygens_on_one_Si": 12, "O_O_bonds": 0}, "structure_from_the_learned_potentials": {"cell_angstrom": [10.5, 10.5, 28.0], "elements": "O O O O O Si O Si O O O O Si O Si O Si O Si O O O O Si O Si Si Si O Si O O O Si O Si Si O Si Si O O Si O O Si O Si O O O O O O O Si Si O O O O Si O O O O O O Si O O Si O O O O Hf O Hf Hf Hf Hf O O O O O O O Hf O O O O O O Hf O Hf Hf O O O O O O Hf O O O O Hf O Hf O O O Hf O Hf O O O O Hf O O O O O Hf Hf Hf O O Hf Hf O O Hf O Hf Hf Hf Li Li O O O Dy Dy Li O Li Dy O O O Dy O", "tags": "1110100010101001100111111110100100011111110100100011001110100000010000101121112222212122212111212212111121221121212122222211221222121111121121121111111111111111", "positions_angstrom": [[5.233, 0.877, 10.497], [2.216, 7.681, 9.65], [4.174, 4.527, 9.654], [7.817, 4.798, 7.857], [10.244, 4.791, 12.516], [1.522, 1.25, 6.107], [5.402, 3.393, 7.6], [4.64, 0.647, 6.238], [9.238, 7.083, 13.574], [2.52, 8.545, 5.286], [0.472, 7.084, 11.663], [1.077, 5.396, 6.587], [4.95, 10.388, 9.254], [9.558, 6.74, 7.818], [8.636, 4.002, 6.701], [9.395, 1.146, 9.334], [3.088, 9.252, 13.416], [3.071, 0.876, 5.992], [10.462, 2.067, 8.46], [5.132, 6.872, 10.513], [2.597, 8.426, 12.131], [7.526, 6.902, 9.365], [5.509, 1.932, 12.957], [9.06, 4.5, 11.452], [9.921, 9.411, 15.374], [0.099, 6.3, 13.061], [6.493, 7.741, 10.271], [1.106, 8.886, 6.004], [7.664, 4.886, 12.1], [4.436, 5.568, 5.605], [0.708, 10.421, 5.544], [0.619, 2.665, 9.857], [4.964, 9.688, 5.604], [10.241, 6.297, 6.399], [1.336, 2.779, 5.501], [7.801, 7.882, 13.321], [1.991, 7.296, 11.195], [9.846, 8.899, 18.321], [4.539, 1.134, 11.947], [9.99, 1.782, 10.763], [6.709, 7.023, 14.238], [9.391, 5.089, 9.987], [2.011, 4.146, 6.133], [0.236, 0.934, 11.841], [1.316, 8.785, 7.63], [4.153, 4.334, 8.085], [3.252, 2.104, 11.765], [5.995, 3.208, 6.076], [0.04, 7.7, 5.621], [4.352, 5.691, 7.226], [8.906, 2.837, 11.417], [1.3, 6.165, 14.117], [7.597, 3.036, 5.97], [9.241, 5.176, 5.732], [3.323, 10.017, 9.368], [1.028, 9.573, 15.589], [4.297, 5.543, 10.896], [9.753, 3.099, 7.442], [7.189, 7.815, 11.765], [5.626, 4.54, 5.211], [3.855, 8.33, 7.525], [4.02, 8.399, 5.896], [4.667, 7.1, 5.16], [5.421, 1.825, 5.472], [1.115, 1.322, 7.652], [5.968, 9.114, 9.532], [2.792, 3.655, 7.486], [5.012, 0.698, 7.822], [2.661, 8.774, 8.548], [3.067, 4.83, 5.091], [4.953, 4.853, 12.174], [8.626, 5.834, 8.787], [5.792, 0.448, 19.237], [5.56, 5.883, 19.277], [2.185, 2.122, 22.907], [5.867, 3.156, 19.304], [5.401, 8.444, 15.838], [4.333, 8.973, 17.421], [7.434, 8.519, 22.48], [2.183, 5.933, 21.385], [0.434, 8.52, 22.483], [0.434, 3.269, 22.482], [7.434, 7.046, 21.092], [8.928, 0.795, 19.34], [0.433, 9.771, 20.898], [0.403, 5.732, 17.003], [0.435, 1.798, 21.093], [5.685, 7.374, 22.906], [0.435, 4.521, 20.9], [2.074, 2.365, 16.52], [9.182, 9.813, 22.854], [7.694, 6.147, 17.066], [0.573, 2.838, 17.905], [2.308, 5.427, 19.208], [9.183, 2.122, 22.906], [5.733, 10.434, 15.158], [3.935, 8.519, 22.484], [7.433, 1.796, 21.092], [9.318, 2.799, 16.125], [5.683, 5.933, 21.384], [5.806, 4.346, 17.267], [1.372, 0.298, 16.641], [4.745, 6.494, 16.042], [9.242, 5.717, 19.259], [2.184, 7.372, 22.909], [9.3, 0.91, 16.898], [5.683, 0.684, 21.382], [9.184, 7.372, 22.908], [1.396, 8.181, 16.304], [2.081, 0.442, 19.211], [3.932, 4.519, 20.901], [0.494, 4.716, 18.695], [7.433, 9.77, 20.897], [4.301, 4.418, 18.716], [3.932, 9.769, 20.899], [3.266, 2.128, 14.867], [2.181, 9.814, 22.857], [2.183, 0.684, 21.383], [0.434, 7.047, 21.093], [9.184, 0.684, 21.381], [5.684, 2.123, 22.907], [5.683, 4.565, 22.859], [3.967, 1.465, 17.3], [6.878, 1.61, 16.691], [7.434, 3.268, 22.483], [3.934, 1.797, 21.094], [0.598, 2.766, 15.215], [3.934, 7.046, 21.096], [7.432, 4.52, 20.899], [2.181, 4.564, 22.86], [7.352, 4.984, 18.699], [9.184, 5.933, 21.384], [7.234, 1.829, 18.655], [4.083, 10.294, 12.699], [8.117, 4.163, 15.147], [8.021, 10.415, 15.495], [3.963, 10.41, 18.651], [9.183, 4.562, 22.856], [8.443, 3.4, 18.037], [5.127, 1.748, 15.628], [5.684, 9.814, 22.856], [0.111, 0.165, 18.42], [6.426, 5.323, 15.678], [3.934, 3.268, 22.484], [1.911, 1.174, 10.932], [0.056, 1.326, 13.673], [2.993, 4.128, 17.026], [7.362, 8.813, 16.546], [8.645, 1.652, 14.45], [3.635, 3.558, 13.285], [7.349, 3.062, 13.354], [8.077, 9.18, 19.194], [2.782, 5.881, 11.385], [6.321, 6.041, 12.513], [2.388, 6.322, 16.01], [5.524, 3.678, 14.697], [7.853, 9.406, 13.736], [1.788, 9.921, 14.177], [9.506, 7.503, 16.749], [3.85, 8.355, 14.489]]}, "structure_after_r2SCAN": {"cell_angstrom": [10.5, 10.5, 28.0], "elements": "O O O O O Si O Si O O O O Si O Si O Si O Si O O O O Si O Si Si Si O Si O O O Si O Si Si O Si Si O O Si O O Si O Si O O O O O O O Si Si O O O O Si O O O O O O Si O O Si O O O O Hf O Hf Hf Hf Hf O O O O O O O Hf O O O O O O Hf O Hf Hf O O O O O O Hf O O O O Hf O Hf O O O Hf O Hf O O O O Hf O O O O O Hf Hf Hf O O Hf Hf O O Hf O Hf Hf Hf Li Li O O O Dy Dy Li O Li Dy O O O Dy O", "tags": "1110100010101001100111111110100100011111110100100011001110100000010000101121112222212122212111212212111121221121212122222211221222121111121121121111111111111111", "positions_angstrom": [[4.991, 1.066, 10.506], [2.276, 7.656, 9.652], [4.21, 4.583, 9.638], [7.817, 4.798, 7.857], [10.165, 4.818, 12.502], [1.522, 1.25, 6.107], [5.402, 3.393, 7.6], [4.64, 0.647, 6.238], [9.269, 7.194, 13.523], [2.52, 8.545, 5.286], [0.531, 7.067, 11.65], [1.077, 5.396, 6.587], [4.873, 10.486, 9.303], [9.558, 6.74, 7.818], [8.636, 4.002, 6.701], [9.359, 1.153, 9.297], [2.759, 9.564, 13.318], [3.071, 0.876, 5.992], [10.462, 2.067, 8.46], [5.204, 6.917, 10.548], [2.637, 8.441, 12.145], [7.509, 6.941, 9.288], [5.383, 1.85, 13.038], [9.019, 4.553, 11.391], [9.58, 9.565, 15.381], [0.081, 6.317, 13.04], [6.533, 7.831, 10.222], [1.106, 8.886, 6.004], [7.617, 5.057, 11.901], [4.436, 5.568, 5.605], [0.708, 10.421, 5.544], [0.558, 2.689, 9.868], [4.964, 9.688, 5.604], [10.241, 6.297, 6.399], [1.336, 2.779, 5.501], [7.813, 7.995, 13.237], [2.048, 7.315, 11.208], [9.535, 9.284, 18.255], [4.276, 1.52, 11.927], [9.863, 1.829, 10.735], [6.666, 7.12, 14.032], [9.456, 5.13, 9.949], [2.011, 4.146, 6.133], [0.075, 1.067, 11.891], [1.316, 8.785, 7.63], [4.153, 4.334, 8.085], [3.235, 2.75, 11.742], [5.995, 3.208, 6.076], [0.04, 7.7, 5.621], [4.352, 5.691, 7.226], [8.768, 2.918, 11.305], [1.362, 6.046, 14.023], [7.597, 3.036, 5.97], [9.241, 5.176, 5.732], [3.28, 10.035, 9.336], [0.682, 9.727, 15.501], [4.384, 5.562, 10.892], [9.753, 3.099, 7.442], [7.317, 7.945, 11.644], [5.626, 4.54, 5.211], [3.855, 8.33, 7.525], [4.02, 8.399, 5.896], [4.667, 7.1, 5.16], [5.421, 1.825, 5.472], [1.115, 1.322, 7.652], [5.933, 9.236, 9.592], [2.792, 3.655, 7.486], [5.012, 0.698, 7.822], [2.661, 8.774, 8.548], [3.067, 4.83, 5.091], [5.032, 4.872, 12.174], [8.626, 5.834, 8.787], [5.411, 0.856, 19.01], [5.201, 6.282, 19.066], [1.818, 2.584, 22.687], [5.5, 3.528, 19.153], [5.12, 8.733, 15.853], [4.011, 9.153, 17.405], [7.068, 8.982, 22.26], [1.817, 6.396, 21.165], [0.068, 8.983, 22.263], [0.068, 3.732, 22.262], [7.068, 7.509, 20.872], [8.557, 1.216, 19.127], [0.067, 10.234, 20.678], [-0.009, 5.887, 16.778], [0.069, 2.26, 20.872], [5.319, 7.837, 22.686], [0.068, 4.983, 20.68], [1.772, 2.569, 16.332], [8.816, 10.276, 22.633], [7.32, 6.494, 16.844], [0.238, 3.084, 17.712], [1.901, 5.806, 18.893], [8.817, 2.584, 22.686], [5.587, 10.611, 15.066], [3.569, 8.982, 22.263], [7.067, 2.259, 20.872], [8.986, 3.082, 15.946], [5.317, 6.395, 21.164], [5.48, 4.727, 17.118], [1.04, 0.505, 16.479], [4.415, 6.767, 15.702], [8.9, 6.177, 19.002], [1.818, 7.835, 22.688], [8.941, 1.213, 16.721], [5.317, 1.146, 21.162], [8.818, 7.835, 22.688], [1.096, 8.353, 16.225], [1.765, 0.898, 18.997], [3.566, 4.982, 20.681], [0.082, 4.968, 18.508], [7.067, 10.233, 20.676], [3.98, 4.759, 18.555], [3.566, 10.232, 20.679], [2.929, 2.522, 14.635], [1.815, 10.277, 22.636], [1.817, 1.147, 21.163], [0.068, 7.51, 20.873], [8.818, 1.147, 21.161], [5.318, 2.586, 22.687], [5.317, 5.027, 22.638], [3.621, 1.594, 16.956], [6.495, 2.046, 16.475], [7.068, 3.731, 22.263], [3.568, 2.26, 20.873], [0.262, 2.953, 15.048], [3.567, 7.508, 20.876], [7.066, 4.982, 20.679], [1.815, 5.026, 22.639], [6.997, 5.375, 18.502], [8.818, 6.396, 21.163], [6.861, 2.214, 18.425], [3.299, 10.838, 12.462], [7.79, 4.423, 14.938], [7.741, 10.64, 15.34], [3.613, 10.719, 18.467], [8.817, 5.025, 22.636], [8.127, 3.785, 17.881], [4.823, 1.94, 15.3], [5.318, 10.277, 22.636], [-0.23, 0.553, 18.28], [6.129, 5.584, 15.468], [3.568, 3.731, 22.264], [1.775, 1.635, 11.319], [-0.301, 1.607, 13.644], [2.703, 4.326, 16.888], [7.075, 9.147, 16.588], [8.293, 1.905, 14.291], [3.219, 4.231, 13.336], [6.994, 3.336, 13.182], [7.66, 9.676, 18.898], [2.876, 5.91, 11.443], [6.32, 6.246, 12.348], [2.08, 6.476, 16.111], [5.178, 3.924, 14.557], [7.755, 9.519, 13.641], [1.337, 9.978, 14.022], [9.173, 7.767, 16.813], [3.694, 8.985, 14.454]]}, "notes_on_the_results": {"known_limit": "Where our DFT code holds a lanthanide's 4f shell in the core, it uses pslibrary's PAW files with an added f projector. That projector was set by agreement with VASP, so a repeat in VASP isn't wholly independent. "}, "run_times": ["melt and quench of 2 cells with the learned potential PET-MAD, 64 runs (160 atoms): 2,082 to 7,195 s each on 4 vCPUs (AMD EPYC, Intel Xeon).", "r²SCAN relaxation in our DFT code, 128 runs (160 atoms): 103 to 866 s each on 16 vCPUs (AMD EPYC, Intel Xeon).", "HSE06 single point in our DFT code, 4 runs (160 atoms): 633 to 886 s each on 16 vCPUs (AMD EPYC, Intel Xeon)."]}